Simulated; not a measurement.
{"material": "amorphous Al₄₉Zr₂₀K₁₇B₁₄ oxide", "nominal_atomic_percent": {"Al": 20.16, "B": 5.76, "K": 7.0, "O": 58.85, "Zr": 8.23}, "how_its_cells_were_made": "The learned potential PET-MAD-S 1.6 cooled 6 melts of about 100 atoms (starting temperature 3500 to 4500 K) at 96 to 120 K/ps, with its pressure corrected to DFT's, to 45% of their starting temperature, and then to 300 K in a few ps. VASP, in r²SCAN+rVV10 without spin, then relaxed each glass's atoms and volume at 0 K. Springs kept the hot anions from pairing. So fast a quench leaves more disorder than a real glass has, and the composition may really crystallise or unmix.", "cell": "Number 3 of 6. One cell's values scatter about the glass's.", "atoms_in_the_cell": {"Al": 20, "B": 5, "K": 7, "O": 59, "Zr": 9}, "structure": {"method": "A learned potential's quench, last relaxed in r²SCAN+rVV10 by our DFT code.", "cubic_cell_side_angstrom": 11.124, "positions_angstrom": {"Al": [[8.87, 4.35, 8.02], [7.66, 5.79, 2.76], [4.89, 0.32, 8.59], [1.06, 0.41, 3.17], [10.74, 0.26, 0.39], [5.42, 8.98, 6.68], [6.19, 9.73, 0.03], [5.16, 4.34, 3.6], [6.27, 8.44, 4.18], [5.43, 7.07, 1.33], [1.91, 10.97, 9.22], [10.9, 5.54, 1.9], [6.75, 2.7, 1.83], [3.54, 2.68, 8.58], [3.88, 7.29, 4.1], [1.42, 5.48, 4.35], [8.77, 2.23, 10.62], [3.14, 2.86, 4.13], [10.28, 0.55, 8.61], [4.05, 4.06, 0.98]], "B": [[8.76, 10.44, 10.53], [10.08, 5.8, 5.85], [3.46, 5.45, 8.5], [6.45, 11.01, 2.65], [6.82, 2.37, 8.62]], "K": [[0.78, 7.63, 7.62], [2.59, 11.04, 6.01], [6.69, 1.28, 5.59], [9.11, 7.22, 10.55], [3.66, 0.8, 1.11], [6.48, 5.21, 9.95], [9.49, 8.94, 3.76]], "O": [[2.38, 1.42, 3.69], [1.94, 10.14, 2.56], [11.1, 11.01, 4.46], [9.35, 2.36, 4.12], [6.8, 10.08, 3.63], [9.07, 4.9, 6.09], [6.74, 4.2, 2.92], [10.53, 9.73, 1.18], [8.44, 2.77, 1.22], [7.04, 6.44, 1.28], [0.72, 2.3, 5.82], [10.87, 4.17, 0.79], [0.65, 6.94, 1.35], [2.66, 9.5, 8.64], [6.99, 8.57, 5.97], [6.18, 5.37, 6.54], [7.41, 1.7, 9.65], [2.46, 4.23, 5.03], [5.11, 10.65, 7.08], [4.6, 8.51, 5.17], [10.66, 3.98, 7.91], [10.52, 1.68, 10.11], [8.87, 0.41, 0.26], [9.75, 10.3, 9.58], [8.34, 6.08, 8.24], [2.64, 8.14, 0.02], [4.22, 5.82, 1.01], [0.32, 5.44, 5.77], [4.59, 5.71, 4.49], [7.35, 6.94, 4.06], [3.3, 0.99, 9.13], [3.29, 2.77, 6.84], [9.29, 0.92, 7.23], [2.82, 5.55, 7.29], [9.12, 3.86, 9.84], [5.12, 10.33, 9.9], [1.82, 3.24, 8.83], [5.46, 2.0, 8.39], [6.57, 1.25, 2.84], [2.53, 4.1, 0.13], [1.28, 10.81, 10.89], [5.48, 3.09, 0.67], [5.04, 7.83, 2.85], [0.56, 4.57, 3.14], [5.9, 10.59, 1.47], [0.69, 5.81, 9.86], [5.42, 8.15, 11.1], [7.42, 3.28, 7.83], [5.17, 7.89, 8.01], [4.3, 4.37, 8.66], [9.32, 5.33, 2.57], [0.74, 0.24, 8.02], [2.18, 6.98, 3.99], [7.81, 9.5, 10.64], [3.36, 6.41, 9.44], [9.74, 7.11, 5.79], [3.79, 3.68, 2.67], [4.85, 3.09, 4.83], [0.04, 1.3, 1.9]], "Zr": [[0.15, 3.85, 9.91], [2.17, 6.11, 0.03], [1.33, 3.79, 6.89], [10.08, 3.04, 2.44], [7.7, 6.64, 6.42], [4.06, 8.44, 9.52], [1.22, 9.05, 1.16], [4.46, 4.5, 6.31], [10.25, 1.29, 5.55]]}}, "density": {"method": "The volume that VASP's r²SCAN+rVV10 gave after the learned potential's quench.", "known_error": "It was 4% from the measured density (root mean square) in 45 oxide glasses and dense films.", "g_per_cm3": 3.18}, "thermal_conductivity": {"method": "Calculated by the harmonic theory of Allen and Feldman, in r²SCAN+rVV10 without spin, by our plane-wave PAW DFT code. That relaxed the cell's atoms again at its volume, to 0.003 eV/Å, and found its force constants by perturbation theory, at 500 eV and Γ. They were interpolated to 4×4×4 wavevectors, with the long-ranged forces of the Born charges. A mode's diffusivity sums its couplings to the others by the heat flux, and we gave that sum's delta function a Gaussian's standard deviation of 1.3 meV, which is four spacings of the lower half of the modes. The modes have Bose–Einstein statistics, and the structure is frozen at every temperature. Anharmonicity, the long free paths of sound waves, any electrons' heat and a film's interfaces are left out.", "known_error": "It usually reads low, and it failed its check on films. For about 55 bulk oxide glasses at room temperature, it gave a median 0.8 of the measured value, and 0.65 to 1.1 for eight in ten. About a quarter of those were measured as diffusivities, which we multiplied by our own heat capacities. For 19 oxide and nitride films the median was 0.8 too, but that range was 0.5 to 1.6, and it predicted the changes between one laboratory's films no better than assuming none. In–Zn and In–Ga–Zn oxides read 0.45 to 0.75, and no oxide of Hf or Zr could be checked. Other temperatures are nearly unchecked, and the cold values can be much lower still, as Si₃N₄'s was at 100 K.", "at_300_k_w_per_m_k": 0.783, "along_x_y_and_z_at_300_k_w_per_m_k": [0.836, 0.734, 0.78], "by_temperature_w_per_m_k": {"100 K": 0.39, "150 K": 0.54, "200 K": 0.647, "250 K": 0.726, "300 K": 0.783, "400 K": 0.858, "500 K": 0.902, "600 K": 0.929}}, "dielectric_response": {"method": "Perturbation theory in r²SCAN+rVV10 by our DFT code, on a shifted 2×2×2 mesh, with the ions' part from the harmonic modes at Γ. One soft mode can dominate that part in a cell.", "known_error": "These weren't themselves checked against measurements. In 356 oxide cells both constants were a median 2% above those of a method in VASP, whose static constant erred by about 25% against measured oxides. That one was 1.6 to 1.8 times too high for five of nine films with much La or Zr, and only 0.4 to 0.6 of the four highest measured constants, those of Nb₂O₅, SrTa₂O₆, LaLuO₃ and a bismuth borate.", "electronic_dielectric_constant": 2.85, "static_dielectric_constant": 8.75, "mean_born_charges_e": {"Al": 2.65, "B": 2.12, "K": 1.23, "O": -1.9, "Zr": 4.41}}, "run_times": ["r²SCAN+rVV10 relaxation, perturbation theory with a field and Allen–Feldman sums in our DFT code (100 atoms): 496 s on 16 vCPUs (AMD EPYC)."]}